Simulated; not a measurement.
{"formula": "MgZr2Al", "space_group": "P4/mmm", "property": "plasma frequency and Fermi velocity", "method": {"name": "r²SCAN", "program": "The DFT code and BoltzTraP2 26.3.1", "known_error": "In our tests on 28 metals, its plasma frequencies missed the measured ones by 13% in the median and were mostly too high, most of all in the magnets Fe and FeSn, at 1.7 and 2.6 times the measured."}, "notes": ["BoltzTraP2 interpolated the bands from 544 irreducible k-points. The sums over the Fermi surface are at 300 K, without spin–orbit coupling. The plasma frequency is Drude's, unscreened. All electrons are taken to have one mean free path λ, which isn't calculated. Correlations that make electrons heavier are left out."], "values": {"plasma_frequency_eV": 3.71, "rms_fermi_velocity_1e5_m_per_s": 4.25, "resistivity_times_mean_free_path_1e-16_ohm_m2": 16.2, "lowest_plasma_frequency_eV": 2.06, "highest_plasma_frequency_eV": 4.31, "resistivity_times_mean_free_path_along_best_axis_1e-16_ohm_m2": 12.4, "resistivity_times_mean_free_path_along_worst_axis_1e-16_ohm_m2": 41.1}, "structure": {"cell": {"a": 3.02, "c": 9.157}, "sites": [["Mg", "1a", 0, 0, 0], ["Zr", "2h", 0.5, 0.5, 0.2798], ["Al", "1b", 0, 0, 0.5]], "relaxed_in": "r²SCAN", "starting_structure": "a calculated one from the Alexandria database"}, "ground_state": {"method": "r²SCAN", "program": "dft", "energy_above_hull_meV_per_atom": 66, "magnetic_order": "none"}, "notes_on_the_results": {"notes": ["The plasma frequency is 4.31 eV in the ab plane and 2.06 along c, with a root mean square of 3.71. On their own k-mesh, these sums have 0.61 states per eV and atom at the Fermi level.", "The resistivity times λ is 12.4 × 10⁻¹⁶ Ω m² in the ab plane and 41.1 along c, with a harmonic mean of 16.2."]}, "run_times": {"this_property": ["r²SCAN single point with band energies, 5 runs (4 atoms, 486 k-points): from 6 s (bands at 98 k-points) to 25 s (bands at 320 k-points) on 4 vCPUs (AMD EPYC), summing to 65 s.", "BoltzTraP2, band interpolation and Boltzmann transport, 3 runs (4 atoms, 4 bands): from 3 s (98 irreducible k-points) to 5 s (544 irreducible k-points) on 4 vCPUs (AMD EPYC), summing to 12 s.", "Together these used 5.1 vCPU-minutes."]}}